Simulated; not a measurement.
{"formula": "YOF", "space_group": "P2_1/c", "property": "point defect", "of": {"defect": "interstitial O"}, "method": {"name": "r²SCAN supercell at one k-point, searched from several starting structures in PBEsol, corrected for its size, and set against HSE06's band edges", "program": "VASP 6.6.1, with our DFT code for the band edges and the permittivity, and pydefect 0.10.1 for the correction", "known_error": "This sort of defect wasn't checked systematically, but donors' levels deeper than 0.1 eV were 0.4 eV from measured ones on average, and anion vacancies' 0.6 eV; formation energies were 0.5 eV off for Schottky and Frenkel pairs, nearly all in halides, and a like calculation of neutral oxygen vacancies was 0.8 eV off."}, "notes": ["Charges from +2 to −2 were calculated, in a supercell of 72 atoms whose images lie 10.2 Å apart. There, at one mean-value k-point, away from Γ, VASP relaxed 22 defect structures with PBEsol, and then, with r²SCAN, the best at each charge that the defect held. A relaxation stops, often at its first step in the second functional, once it is predicted to gain under 4 meV more in the first or 8 meV in the second, and that gain is counted. One that runs out of steps may have up to 50 meV left. The size correction (after Kumagai and Oba) uses a static permittivity of 7.5 to 11.3 by axis.", "The remaining notes are on the crystal's structure and ground state.", "The gap in r²SCAN is typically 20 to 30% too narrow, by our tests."], "values": {"host_band_gap_eV": 6.66, "stable_charges": [2, 1, 0, -2], "transition_levels": [{"charges": "+2/+1", "above_valence_band_eV": 0.53, "below_conduction_band_eV": 6.12}, {"charges": "+1/0", "above_valence_band_eV": 0.86, "below_conduction_band_eV": 5.8}, {"charges": "0/-2", "above_valence_band_eV": 2.25, "below_conduction_band_eV": 4.41}], "formation_energy_with_fermi_level_at_valence_band_top_eV": {"+2": 0.84, "+1": 1.38, "0": 2.23, "-1": 4.61, "-2": 6.72}, "formation_energy_with_fermi_level_in_mid_gap_eV": 0.07, "growth_for_these_energies": {"favours_the_defect": "most", "chemical_potentials_from_elements_at_0_K_eV": {"O": -1.1}, "in_equilibrium_with": ["O₂ gas at 1000 K and 1 bar"]}, "opposite_growth": {"chemical_potentials_from_elements_at_0_K_eV": {"O": -6.57}, "in_equilibrium_with": ["elemental Y", "solid Y₃O₂F₅ (structure by analogy)"], "adds_to_formation_energy_eV": 5.47}, "unpaired_electrons": {"+2": 0, "+1": 1, "0": 0, "-2": 0}, "capture_of_a_carrier": {"charge_before": 0, "captures": "electron", "zero_phonon_line_eV": 4.28, "relaxation_energy_eV": 4.55, "mean_phonon_energy_meV": null, "huang_rhys_factor": null, "classical_barrier_to_nonradiative_capture_eV": null, "emission_peak_if_radiative_eV": null, "emission_width_at_300_K_eV": null}}, "structure": {"cell": {"a": 5.607, "b": 5.502, "c": 5.596, "beta": 99.7}, "sites": [["Y", "4e", 0.1953, 0.0245, 0.2863], ["O", "4e", 0.036, 0.7478, 0.51], ["F", "4e", 0.4468, 0.1868, 0.6422]], "relaxed_in": "r²SCAN", "starting_structure": "a calculated one from the Alexandria database"}, "ground_state": {"method": "r²SCAN", "program": "our DFT code", "energy_above_hull_meV_per_atom": 6, "magnetic_order": "none"}, "notes_on_the_results": {"notes": ["Aligned by the mean electrostatic potential, HSE06's valence-band top lies 0.74 eV below r²SCAN's, and its conduction-band bottom 0.32 eV above r²SCAN's, whose gap is 5.60 eV with the supercell's settings. Unless it is said below, a deep level stays put while those edges move, so its depth changes by that edge's shift.", "The level (0/−2) takes more than one electron at once (negative U), and there the charge −1 lies 0.13 eV higher.", "At a charge of −2, it has 3 Y at 2.17 to 2.23 Å, and one F atom has moved 2.5 Å away from it. At a charge of 0, it has 1 O at 1.46 Å. At a charge of +1, with one unpaired electron and 72% of the atoms' spin on two O, it has 1 O at 1.38 Å. At a charge of +2, it has 2 O at 1.47 Å.", "From its element at 0 K, whatever else that would form, it costs 1.10 eV less.", "At a charge of 0 the defect can capture an electron from the conduction-band bottom, which frees 4.28 eV. The atoms then rearrange, by 14.3 amu^½ Å in mass-weighted distance, and give 4.55 eV to phonons, which is more than that, so it gives off no light. Of that relaxation, 0.38 eV is the correction for the cell's size, mostly for the ions' polarisation beyond it. The motion and its forces are only those within the cell. An atom moves by 1.5 Å or more, so that distance is too long if a like site lies nearer. By the forces that set off that motion, the phonons' mean energy is 62 meV, and so the Huang–Rhys factor is 73. The two states' parabolas cross 0.00 eV up, which is the classical barrier to capture without light. Any error in HSE06's gap passes into these energies. This capture is at the level (0/−1), 2.38 eV above the valence-band top and 4.28 eV below the conduction-band bottom. That isn't among the levels above, since the state at a charge of −1 misses being stable by 0.13 eV where it comes nearest. In that state, with one unpaired electron and 77% of the atoms' spin on one O, it has 2 F at 2.16 to 2.63 Å and 3 Y at 2.32 to 2.43 Å, and one F atom has moved 1.4 Å away from it. One pair of parabolas doesn't describe so long a move, so the phonons' energy, the Huang–Rhys factor and the barrier can't be trusted. The electron is taken from its band's edge, though by this method it first traps itself in this crystal, by 0.60 eV, which would lower the zero-phonon line by as much. In our tests in GaN, this method's emission peaks were 0.15 to 0.9 eV too low.", "F₂ and O₂ are taken as no richer than at 1000 K and 1 bar, and all else is at 0 K. With the Fermi level less than 3.30 eV below the conduction-band bottom its energy is below zero, so it would form until it had pushed the Fermi level back.", "The level (+2/+1) lies inside r²SCAN's own valence band, and would leave the gap if it moved with that edge to HSE06's. By this method, the last hole at a charge of +2 and +1 is bound hardly more deeply, if at all, than one that traps itself in the perfect crystal, which gains 0.79 eV with its self-interaction avoided. So it may belong or pass to the host, and those charges may not be stable. Each charge's spin was chosen at a k-point that splits degenerate levels, and in PBEsol unless another came close there, so a higher one may be the true one. Only its likeliest places were calculated, so a lower one may have been missed. At a charge of −2 it has pushed one F so far that it may have taken that atom's site, and left that atom as the interstitial. The two may then cost less apart. Only the nearest neighbours are listed, so longer bonds may be left out. HSE06 often makes so wide a gap too narrow, by a few tenths of an eV or, in the widest, by over 2 eV, so levels may lie further from one edge or both than is given, and one just inside the true gap may be missed. The edges' error also passes into the formation energies of charged states, and of those with a shallow or localised carrier.", "The remaining notes are on the crystal's structure and ground state.", "The crystal lies 6 meV per atom above another structure of this formula, a measured one (COD 2106385) in space group R-3m."]}, "run_times": {"this_property": ["Our DFT code, r²SCAN single point (12 atoms, 60 k-points): 8 s on 4 vCPUs (AMD EPYC).", "Our DFT code, HSE06 single point with band energies (12 atoms, 36 k-points, bands at 5 k-points): 42 s on 16 vCPUs (AMD EPYC).", "Our DFT code, r²SCAN single point with band energies (12 atoms, 126 k-points, bands at 4 k-points): 10 s on 4 vCPUs (AMD EPYC).", "Our DFT code, r²SCAN DFPT Γ-point phonons, permittivity and Born charges with their ground state (12 atoms, 60 k-points, further k-points of its own for the field's response): 19 s on 16 vCPUs (AMD EPYC).", "pydefect, finite-size charge corrections, 20 runs: 2 to 4 s each on 4 vCPUs, summing to 45 s.", "Its runs, timed or not, include those on the perfect crystal, and any on an element, but not those behind its hull of competing phases."]}}